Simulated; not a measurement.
{"formula": "In4GeSb2Te", "space_group": "I-42m", "property": "spin–orbit splittings at the band edges", "method": {"name": "r²SCAN with spin–orbit coupling", "program": "dft", "known_error": "In our tests on 11 semiconductors with no atom heavier than tellurium, r²SCAN's split-off energies were typically 5% under the measured ones (in Carrier and Wei, arXiv:cond-mat/0403409), while its gaps are usually too narrow, and its spin splittings have had only one test against measurement (Sakano et al., arXiv:1205.3005)."}, "notes": ["The bands, and so the gap, were made self-consistent with spin–orbit coupling, with no atom moved.", "The remaining notes are on the crystal's structure and ground state.", "Without spin–orbit coupling, a narrow gap in r²SCAN+rVV10 of a compound of Sb, Te, Hg or Tl can be too wide as well as too narrow.", "With spin–orbit coupling a gap in r²SCAN+rVV10 is usually too narrow, so it needn't be nearer the real one than the gap without."], "structure": {"cell": {"a": 6.443, "c": 12.898}, "sites": [["In", "8i", 0.2283, 0.2283, 0.1226], ["Ge", "2a", 0, 0, 0], ["Sb", "4d", 0, 0.5, 0.25], ["Te", "2b", 0, 0, 0.5]], "relaxed_in": "r²SCAN+rVV10", "starting_structure": "a calculated one from the Materials Project"}, "values": {"r²SCAN_gap_without_the_coupling_eV": 0.16, "r²SCAN_gap_with_the_coupling_eV": 0.0}, "ground_state": {"method": "r²SCAN+rVV10", "program": "dft", "energy_above_hull_meV_per_atom": 6, "magnetic_order": "none"}, "notes_on_the_results": {"notes": ["With the coupling any gap is under 0.05 eV in this functional, so there are no band edges to tell of.", "HSE06 with the coupling keeps a gap, of 0.16 eV."]}, "run_times": {"this_property": ["r²SCAN single point, 2 runs (8 atoms): 5 s (32 k-points) and 10 s (147 k-points) on 4 vCPUs (AMD EPYC).", "r²SCAN single point with band energies, 4 runs (8 atoms, 5×5×5 k-mesh): from 11 s (bands at 10 k-points) to 25 s (bands at 61 k-points) on 4 vCPUs (AMD EPYC), summing to 59 s.", "r²SCAN+SOC single point with band energies (8 atoms, 75 k-points, with a search for the band edges): 1.7 min on 16 vCPUs (AMD EPYC).", "Together these used 32 vCPU-minutes."]}}